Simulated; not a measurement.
{"formula": "Ag2SnSeS2", "space_group": "Cmc2_1", "property": "point defect", "of": {"defect": "Ag vacancy"}, "method": {"name": "DD-RSH-CAM supercell at one k-point, with the atoms held where r²SCAN+rVV10 left them after a search in PBEsol, and corrected for its size", "program": "VASP 6.6.1, with our DFT code for the band gap and the permittivities, and pydefect 0.10.1 for the correction"}, "notes": ["Those differ slightly, which adds to the error of any difference between the runs, and can by itself fail a check.", "The remaining notes are on the crystal's structure and ground state.", "r²SCAN+rVV10 puts Cu's and Ag's filled d levels too high, so such a compound's gap is typically 0.6 to 1.1 eV too narrow, and can close."], "caution": "Some of these results are doubtful; see the notes after them.", "structure": {"cell": {"a": 12.276, "b": 7.176, "c": 6.844}, "sites": [["Ag", "8b", 0.174, 0.1447, 0], ["Sn", "4a", 0, 0.3287, 0.4623], ["Se", "4a", 0, 0.3275, 0.8449], ["S", "8b", 0.164, 0.1797, 0.3644]], "relaxed_in": "r²SCAN+rVV10", "starting_structure": "a calculated one from the Alexandria database"}, "values": {"host_band_gap_eV": 1.35, "stable_charges": [0, -1], "transition_levels": [{"charges": "0/-1", "above_valence_band_eV": null, "below_conduction_band_eV": null}]}, "ground_state": {"method": "r²SCAN+rVV10", "program": "our DFT code", "energy_above_hull_meV_per_atom": 40, "magnetic_order": "none"}, "repeats": [{"of": "the study of a defect in DD-RSH-CAM", "report": ["Where the record gives no value, any figure that this repeat has for it isn't a value either.", "Our DFT code repeated one DD-RSH-CAM run for each charge that counts, on the structure that was picked from VASP's runs, with its own PAW files. Counting from the valence-band top, it has (0/−1) at 0.11 eV (0.14 eV). VASP's values are in brackets. The gap, the step from the supercell's k-point to the true valence-band top and the permittivity weren't repeated. Our DFT code's orbitals weren't examined, so VASP's runs decide which states count.", "VASP finds no donor level, and the states that our DFT code repeated give none."], "run_times": {"this_calculation": ["Our DFT code, DD-RSH-CAM single point, 3 runs (1 k-point): from 4.3 min (47 atoms, charged cell) to 10 min (47 atoms, spin-polarised) on 16 vCPUs (Intel Xeon), summing to 19 min.", "pydefect, finite-size charge corrections: 2 s on 4 vCPUs (AMD EPYC).", "Our DFT code, r²SCAN+rVV10 single point with band energies (12 atoms, 64 k-points, bands at 26 k-points): 50 s on 4 vCPUs (Intel Xeon).", "Together these used 5.2 vCPU-hours."]}}], "notes_on_the_results": {"notes": ["Charges from +1 to −1 were calculated, in a supercell of 48 atoms whose images lie 9.9 Å apart. There, at one mean-value k-point, away from Γ, VASP relaxed six defect structures with PBEsol, and then, with r²SCAN+rVV10, the best at each charge that the defect held. A relaxation stops, often at its first step in the second functional, once it is predicted to gain under 4 meV more in the first or 8 meV in the second, and that gain is counted. One that runs out of steps may have up to 50 meV left. The size correction (after Kumagai and Oba) uses a static permittivity of 9.7 to 12.4 by axis, from our DFT code's perturbation theory with r²SCAN. That functional gives this crystal a direct gap of only 0.46 eV, so the permittivity is a rough one, from a coarse k-mesh that avoids the points of high symmetry.", "VASP then ran DD-RSH-CAM on two of the defect's structures and on the perfect cell, with the atoms held. Those are the states that were stable in r²SCAN or might become so, and the hybrid hasn't tested any other charge. The valence-band top is the perfect cell's highest level, moved by r²SCAN's step from its k-point to the true top, and the gap of 1.4 eV is DD-RSH-CAM's by our DFT code. These values leave out spin–orbit coupling, which hardly changes the ground state's gap. DD-RSH-CAM's share of exact exchange falls from 100% at short range to 12% at long range, which is the inverse of the crystal's electronic permittivity, and is half way between at 0.4 Å.", "A carrier is widely spread in the hybrid. In so small a cell its exchange with itself and the size correction then make its level too deep, so that isn't settled. In our tests such acceptors came out 0.15 to 0.35 eV deeper than measured.", "As the Fermi level rises through the gap, the defect's charge goes from 0 to −1. (0/−1) isn't settled, and came out 0.14 eV above the valence-band top and 1.21 eV below the conduction-band bottom. No positive state was found to be stable in the gap.", "Counting from the valence-band top, the study from r²SCAN+rVV10's energies, in HSE06's gap of 1.0 eV, has (0/−1) shallow, about 0.072 eV from the valence-band top by a hydrogen-like model.", "At a charge of −1, its 3 nearest S (at first 2.52 Å away) move about 0.2 Å inwards, and its nearest Se (at first 2.72 Å away) moves about 0.25 Å inwards. At a charge of 0, with one unpaired electron, its 3 nearest S (at first 2.52 Å away) move about 0.1 Å inwards, and its nearest Se (at first 2.72 Å away) moves about 0.2 Å inwards.", "At a charge of 0 a carrier has a wide orbital, which in so small a cell gains up to 0.20 eV too much by exchange with itself, so it may be bound that much less."], "on_the_method": {"known_error": "This sort of defect wasn't checked systematically, but donors' levels deeper than 0.1 eV were 0.4 eV from measured ones on average, and anion vacancies' 0.2 eV."}}, "run_times": {"this_property": ["Our DFT code, r²SCAN DFPT permittivity and Born charges with their ground state (12 atoms, 128 k-points, further k-points of its own for the field's response): 89 s on 16 vCPUs (AMD EPYC).", "Our DFT code, RPA@r²SCAN dielectric matrix at one q-point with its ground state (12 atoms, 4 k-points, 1,258 empty bands, 150 eV screening cutoff): 30 s on 16 vCPUs (AMD EPYC).", "Our DFT code, DD-RSH-CAM single point (12 atoms, 64 k-points): 2.0 min on 16 vCPUs (AMD EPYC).", "Our DFT code, DD-RSH-CAM's screened stand-in single point with band energies (12 atoms, 64 k-points, bands at 1 k-point): 3.3 min on 16 vCPUs (AMD EPYC).", "Our DFT code, r²SCAN single point, 2 runs (12 atoms): 15 s (36 k-points) and 34 s (128 k-points) on 4 vCPUs (AMD EPYC).", "Our DFT code, r²SCAN single point with band energies (12 atoms, 96 k-points, bands at 92 k-points): 16 s on 16 vCPUs (AMD EPYC).", "Our DFT code, r²SCAN single point with band energies (12 atoms, 96 k-points, bands at 4 k-points): 20 s on 4 vCPUs (AMD EPYC).", "Our DFT code, HSE06 single point with band energies (12 atoms, 64 k-points, bands at 1 k-point): 2.4 min on 16 vCPUs (Intel Xeon).", "Our DFT code, r²SCAN single point with band energies (12 atoms, 64 k-points, bands at 4 k-points): 34 s on 4 vCPUs (Intel Xeon).", "Our DFT code, r²SCAN DFPT permittivity and Born charges with their ground state (12 atoms, 36 k-points): 4.0 min on 16 vCPUs (Intel Xeon).", "Our DFT code, r²SCAN DFPT Γ-point phonons with their ground state (12 atoms, 36 k-points): 17 min on 16 vCPUs (Intel Xeon).", "pydefect, finite-size charge corrections, 6 runs: 2 to 3 s each on 4 vCPUs (AMD EPYC), summing to 15 s.", "Its runs, timed or not, include those on the perfect crystal, and the semilocal search for the defect's structures."]}}